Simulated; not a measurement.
{"formula": "C3H7O8Yb", "space_group": "P-1", "property": "relaxed structure and formation energy", "method": {"name": "r²SCAN+rVV10", "program": "dft", "known_error": "On molecular and organic crystals with hydrogen in our tests, none with a Hubbard U, it put 14 formation energies 0.1 eV per atom below their measured enthalpies, and made volumes 5% too small, on average."}, "notes": ["The values with spin–orbit coupling rest on a further run, with no atom moved and the spins started along c. All the others leave it out.", "The hull is built from a list of measured and predicted phases of these elements, in the same method. Most of those were relaxed by a learned potential and then loosely by DFT, which in a few left the potential's cell as it was.", "The formation energy leaves out zero-point energy, which matters with so much hydrogen.", "An organic compound can lie far above the hull and still keep, since its bonds change only over high barriers.", "The groups are judged by their atoms' distances, and leave out bonds to metals.", "A label such as H1 counts that element's sites, in the structure's order.", "The formation energy is relative to fcc Yb, H₂ molecules, graphite and O₂ molecules.", "Our list of phases has no other structure of this formula, so none was compared.", "r²SCAN binds trivalent Yb too weakly, by about 0.6 eV for each Yb atom beyond its usual error, and divalent YbCl₂ by 0.4, in our tests against measurement. It also puts Yb's filled 4f levels too high, which narrows the gap of a compound of divalent Yb or closes it.", "Beside the open 4f shell of trivalent Ce, Eu or Yb, the gap in r²SCAN+rVV10 usually opens at the 4f levels, and was 4 to 8 times too narrow in our tests on five oxides.", "With spin–orbit coupling a gap in r²SCAN+rVV10 is usually too narrow, so it needn't be nearer the real one than the gap without.", "r²SCAN+rVV10 can choose the wrong magnetic order, or give one to a crystal that really has none."], "caution": "Some of these results are doubtful; see the notes after them.", "values": {"formation_energy_eV_per_atom": -1.346, "energy_above_hull_meV_per_atom": 82, "cohesive_energy_eV_per_atom": 4.74, "band_gap_eV": 1.01, "gap_is_direct": false, "least_direct_gap_eV": 1.04, "density_g_per_cm3": 3.15, "volume_Å3_per_atom": 9.54, "magnetic_order": "ferromagnetic", "kind_of_order_is_decided_in_this_method": false, "net_moment_μB_per_formula_unit": 1.0, "formation_energy_with_spin_orbit_eV_per_atom": -1.352, "band_gap_with_spin_orbit_eV": 0.8, "covalent_groups_of_non_metals_per_formula_unit": {"H2O": 2, "CHO2": 3}, "dimensions_of_bonding": 1, "is_polar": false, "nearest_neighbours_Å": {"H–O": 0.99, "H–C": 1.09, "C–O": 1.26, "Yb–O": 2.25}, "neighbours": {"Yb": "8 O at 2.25 to 2.44 Å", "H1, H2, H6 and H7": "1 O at 0.99 Å, facing 1 O at 1.64 to 1.68 Å (O–H···O 169 to 174°)", "H3, H4 and H5": "1 C at 1.09 to 1.10 Å", "C1, C2 and C3": "1 H at 1.09 to 1.10 Å and 2 O at 1.26 to 1.27 Å (O–C–O 120 to 124°)", "O1, O2, O3, O6, O7 and O8": "1 C at 1.26 to 1.27 Å and 1 Yb at 2.26 to 2.44 Å", "O4 and O5": "2 H at 0.99 Å (108° apart) and 1 Yb at 2.25 Å"}, "lowest_mixture_of_other_formulas": [{"formula": "H2O", "space_group": "R-3", "share_of_atoms": 0.474, "formation_energy_eV_per_atom": -1.067, "structure_is_from": "the Materials Project"}, {"formula": "Yb(CO3)(OH)", "space_group": "P2_12_12_1", "share_of_atoms": 0.368, "formation_energy_eV_per_atom": -2.209, "structure_is_by_analogy": true}, {"formula": "CO2", "space_group": "Pa-3", "share_of_atoms": 0.079, "formation_energy_eV_per_atom": -1.384, "structure_is_from": "the Materials Project"}, {"formula": "C", "share_of_atoms": 0.079}], "energy_above_that_mixture_meV_per_atom": 82}, "structure": {"cell": {"a": 6.468, "b": 6.404, "c": 9.266, "alpha": 72.61, "beta": 87.35, "gamma": 81.76}, "sites": [["Yb", "2i", 0.2453, 0.2473, 0.25], ["H", "2i", 0.0934, 0.7002, 0.0748], ["H", "2i", 0.0975, 0.203, 0.5521], ["H", "2i", 0.236, 0.8687, 0.7892], ["H", "2i", 0.3012, 0.6179, 0.4358], ["H", "2i", 0.3043, 0.2176, 0.8398], ["H", "2i", 0.3432, 0.6755, 0.0757], ["H", "2i", 0.3438, 0.208, 0.5619], ["C", "2i", 0.2582, 0.7279, 0.7419], ["C", "2i", 0.2834, 0.7951, 0.3765], ["C", "2i", 0.2941, 0.214, 0.9589], ["O", "2i", 0.0997, 0.6415, 0.7299], ["O", "2i", 0.1043, 0.9067, 0.3584], ["O", "2i", 0.1232, 0.1901, 0.0301], ["O", "2i", 0.2197, 0.612, 0.1289], ["O", "2i", 0.2233, 0.2501, 0.4927], ["O", "2i", 0.4395, 0.6642, 0.7038], ["O", "2i", 0.4428, 0.89, 0.3282], ["O", "2i", 0.4523, 0.2367, 0.0242]], "relaxed_in": "r²SCAN+rVV10", "before_relaxation": {"source": "a calculated one from the Materials Project", "space_group": "P-1", "cell": {"a": 6.725, "b": 6.822, "c": 9.942, "alpha": 70.57, "beta": 87.07, "gamma": 83.52}, "sites": [["Yb", "2i", 0.2495, 0.239, 0.248], ["H", "2i", 0.1034, 0.6778, 0.0767], ["H", "2i", 0.1067, 0.2065, 0.5449], ["H", "2i", 0.2387, 0.8496, 0.7941], ["H", "2i", 0.2902, 0.6253, 0.4167], ["H", "2i", 0.3106, 0.1779, 0.8637], ["H", "2i", 0.3422, 0.6667, 0.072], ["H", "2i", 0.3441, 0.2052, 0.5487], ["C", "2i", 0.2559, 0.7239, 0.7423], ["C", "2i", 0.2787, 0.7998, 0.3711], ["C", "2i", 0.2927, 0.201, 0.969], ["O", "2i", 0.0947, 0.6572, 0.7285], ["O", "2i", 0.1051, 0.8973, 0.354], ["O", "2i", 0.12, 0.2037, 0.0271], ["O", "2i", 0.2264, 0.5975, 0.1251], ["O", "2i", 0.228, 0.2435, 0.4844], ["O", "2i", 0.4329, 0.6765, 0.7093], ["O", "2i", 0.4404, 0.8864, 0.3398], ["O", "2i", 0.4459, 0.2254, 0.0296]]}}, "notes_on_the_results": {"notes": ["DFT reaches this structure both by itself and after a learned potential has taken the relaxation's first steps. No distortion of lower symmetry was looked for, except any that an order of spins or orbitals brings, so the crystal may be unstable against one.", "The lowest orders that were compared lie within 1 meV per magnetic atom of each other, so in this method the crystal would order only below about 10 K, if at all, unless other pairs of spins couple more strongly.", "The strongest bonds, judged by their lengths, form chains, and the shortest contact between those is H–O at 1.64 Å. Between atoms other than H it is O–O at 2.63 Å.", "The relaxed crystal is itself among the listed phases, one from the Materials Project, and the Materials Project or the COD lists a sample in its space group.", "The magnetic order is undecided, since the lowest states are too close to rank with confidence.", "The band gap is indirect, from a point near k = (0.05, −0.23, 0) to the zone-boundary point k = (0.5, 0.5, 0.5). Both edges of the gap belong to the minority spin. The least direct gap within one spin lies at a point near k = (−0.08, 0.3, 0.14). Here k is in the reciprocal axes of the conventional cell."]}, "run_times": {"relaxation_and_ground_state": ["The learned potential PET-MAD, first guess at the structure, which DFT may not use (38 atoms): 29 s on 4 vCPUs (AMD EPYC).", "r²SCAN+rVV10 single point, 31 runs: from 9 s (38 atoms, 18 k-points, spin-polarised, light settings) to 10 min (38 atoms, 60 k-points, spin-polarised, light settings) on 16 vCPUs (AMD EPYC), summing to 39 min.", "r²SCAN+rVV10 relaxation, 10 runs (spin-polarised): from 75 s (38 atoms, 32 k-points, 2 steps) to 38 min (76 atoms, 36 k-points, 13 steps) on 16 vCPUs (AMD EPYC), summing to 2.0 h.", "r²SCAN+rVV10 relaxation, with its SCF unconverged (76 atoms, 36 k-points, spin-polarised): 12 min on 16 vCPUs (AMD EPYC).", "r²SCAN+rVV10 relaxation, unconverged (76 atoms, 36 k-points, spin-polarised, 30 steps): 2.1 h on 32 vCPUs (AMD EPYC).", "r²SCAN+rVV10 single point with band energies, 3 runs (38 atoms, spin-polarised): from 54 s (18 k-points, bands at 20 k-points) to 3.5 min (144 k-points, bands at 131 k-points) on 16 vCPUs (AMD EPYC), summing to 7.4 min.", "r²SCAN+rVV10+SOC single point with band energies, 2 runs (38 atoms, 18 k-points): 7.2 min (bands at 20 k-points) and 26 min (with a search for the band edges over many further k-points) on 16 vCPUs (AMD EPYC).", "Together these used 125 vCPU-hours."]}}